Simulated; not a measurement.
{"fragment": "CH2", "formula": "CH2", "covered_by": "PhMe*, 2 in the cell, or 1.1 a nm²", "abbreviations": {"PhMe": "toluene, C7H8"}, "face": "Mo(110)", "about": "Part of a network of reactions for the thermal atomic layer deposition of Mo on itself. The slab was cut from the crystal at rev-vdW-DF2's lattice (a = 3.149 Å), and is 6.7 Å thick, with its lowest 50% of atoms held. In rev-vdW-DF2's tests of this slab with Cl, CO and an adatom, a finer k-mesh than the energies' moved an energy of adsorption by up to 0.03 eV (1.5%), a wider cell (where the site was the same) by 0.02 eV (0.8%), and more held layers by 0.02 eV (0.9%), where the percentages are of those energies' mean size. ", "method": "Plane-wave PAW DFT in our DFT code. rev-vdW-DF2 made the structures and vibrations, from starts that learned potentials proposed, and r²SCAN+rVV10, optB88-vdW and RPBE are single points on those structures. optB88-vdW is close kin to rev-vdW-DF2, so their agreement shows little. RPBE has no dispersion, so it binds large fragments too weakly, to the slab and to each other. A star marks what is adsorbed. Energies are electronic, with no zero-point energy unless they say so. PET-MAD ran with D3 dispersion. The slab is Mo100, with its lowest 50 atoms held, in a cell of 1.75 nm² by 25 Å, with a dipole correction. Its k-mesh is 2×2 shifted for structures and 3×3 for energies, which are extrapolated from a Gaussian smearing of 0.2 eV. Each energy had a search for lower electronic states. rev-vdW-DF2's also tested for a magnet, and the other methods have spin only where it found one. In a bond or a structure the slab's atoms are marked (s) and the layer's (l), and z is from the slab's highest atom under the layer alone. Atoms count as bonded within 1.22 times the sum of their covalent radii plus 0.1 Å, and hollows of different stacking aren't told apart. Wavenumbers are with the slab held still, so by the reduced mass the stretch of a bond to one of its atoms is too low, by up to about half where that atom is much the lighter. The layer is held still too, so the stretch of a heavy atom's bond to one of its light atoms can be several times too low. The layer's copies are spectators, and whatever the equation names is added to them. Every structure has that same count, which stay whole on the slab but are arranged anew, and its energy is taken against the layer alone, as its own search arranged it, which needn't be the lowest way. What is added can squeeze the spectators into the rest of a small cell, which can cost more than on a wide face at this coverage. Only a metal atom that is added, bare or in a complex, may bond to spectators, and not if one of its ligands is their like. Any other bond to one counts as another species, and so as another step. Whether such a layer would form, or last at a process's temperature, isn't tested here.", "the_layer_alone_in_rev-vdW-DF2": {"copies_by_their_bonds": {"C to 1 Mo (×3); C to 2 Mo (×2); C to 3 Mo": 2}}, "known_errors": ["Against 9 binding energies of H, O and small molecules on Ru, Rh and Ir, derived from measurements, the mean absolute error was 0.33 eV (29% of the mean size) in rev-vdW-DF2, 0.49 (43%) in r²SCAN+rVV10, 0.33 (29%) in optB88-vdW and 0.29 (25%) in RPBE. In rev-vdW-DF2, all of them were too strong. RPBE's error is mostly that of NH₃ and two alkanes, which it binds too weakly or not at all. In rev-vdW-DF2, 7 differences between them of over 0.2 eV (0.61 on average) were 25% off, and 100% had the right sign. So rev-vdW-DF2 missed our pass mark (0.2 eV and 25%, with differences under 50% off and 85% right in sign). Trends between faces are barely tested. No measured case had a halogen, a precursor or a large ligand, or was on Mo or a compound.", "That check is of clean faces. Among spectators only two values were checked, water's binding among O on Ru and CO's barrier to burning among O on Rh (with 0.44 of a layer, against the measured 0.5), and the mean absolute error was 0.18 eV (20% of the mean size) in rev-vdW-DF2, 0.33 (37%) in r²SCAN+rVV10, 0.18 (21%) in optB88-vdW and 0.27 (30%) in RPBE. These are too few for a pass.", "A lower arrangement may exist. A fragment that is no step's reactant has seldom had such a start.", "Of 161 random states and tops on covered faces, a search twice as long from another seed found one lower by over 0.1 eV for 29 (18%), by 1.12 eV at most, and only a higher one for 25. It found one for 1 of the 2 that had none.", "In 14 random cases with no spin in the narrower cells, VASP's r²SCAN+rVV10 gave the saddles' heights over their two ends within 0.008 eV of this program's on average (1.0% of their mean size), and 0.04 eV at worst."], "search": "The learned potential PET-MAD relaxed 73 starts, and then 32 changes to the lowest. Some were set aside, as a spectator broke up (6 starts); it bonded to a spectator (1 start). Another learned potential relaxed the lowest again. DFT relaxed 4 of the proposed structures.", "reaction": "CH4(g) → CH2* + H2(g)", "its_energy_eV": {"covered": {"rev-vdW-DF2": 0.23, "r²SCAN+rVV10": 0.19, "optB88-vdW": 0.28, "RPBE": 0.72, "range": "0.53 eV, 149% of their mean size (0.09 eV without RPBE)", "signs": "agree"}, "clean": {"rev-vdW-DF2": 0.24, "r²SCAN+rVV10": 0.19, "optB88-vdW": 0.3, "RPBE": 0.71}}, "rise_from_the_clean_face_eV": {"rev-vdW-DF2": -0.01, "r²SCAN+rVV10": 0.0, "optB88-vdW": -0.02, "RPBE": 0.01, "range": "0.03 eV, of values near zero (0.02 eV without RPBE)", "signs": "too near zero to tell"}, "in_rev-vdW-DF2": {"bonded": "C to 3 Mo; H to 1 Mo", "bonded_on_the_clean_face": "C to 3 Mo; H to 1 Mo", "bonds_to_the_slab_Å": {"C1–Mo(s)": [2.2, 2.22, 2.25], "H3–Mo(s)": [2.01]}, "own_bonds_Å": {"C1–H2": 1.1, "C1–H3": 1.16}, "bader_charge_e": -0.82, "bader_charges_e": {"C1": -0.83, "H2": 0.05, "H3": -0.05}, "work_function_eV": {"the_layer_alone": 3.99, "with_it": 3.92}, "wavenumbers_cm-1": "189 281 341 473 513 645 1399 2362 2943", "to_the_nearest_spectators_Å": ["H2–H(l) 3.00", "H3–H(l) 4.39"], "structure_Å": "C1 0.00 0.00 1.35; H2 -0.54 -0.18 2.30; H3 1.03 0.32 1.77; Mo(s) -0.46 -1.59 -0.10; Mo(s) -1.35 1.05 -0.11; Mo(s) 1.35 1.00 -0.10; H(l) -3.27 1.02 2.61; H(l) 0.71 4.65 2.44"}, "notes": ["Some of the clean face's values are from a cell of another width."], "run_times": ["a search for a fragment's layers with the learned potential PET-MAD (175 atoms): 1,630 s on 16 vCPUs (AMD EPYC).", "anneals by molecular dynamics, and relaxations with a learned potential, and not DFT (130 atoms): 56 s on one shared H100.", "relaxations with a learned potential, and not DFT, 2 runs (130 to 133 atoms): 2 s each on one shared H100.", "rev-vdW-DF2 relaxation of a slab in our DFT code, 8 runs (130 to 133 atoms): 267 to 948 s each on 16 vCPUs (AMD EPYC, Intel Xeon).", "rev-vdW-DF2 single point on a slab in our DFT code, with a search for lower electronic states, 3 runs (130 to 133 atoms): 67 to 724 s each on 16 vCPUs (AMD EPYC).", "a search for a fragment's poses with the learned potential PET-MAD (103 atoms): 98 s on 16 vCPUs (Intel Xeon).", "a search for a fragment's poses among spectators with the learned potential PET-MAD (133 atoms): 302 s on 16 vCPUs (Intel Xeon).", "r²SCAN+rVV10 single point on a slab in our DFT code, with a search for lower electronic states, 2 runs (130 to 133 atoms): 367 to 809 s each on 16 vCPUs (AMD EPYC, Intel Xeon).", "optB88-vdW single point on a slab in our DFT code, with a search for lower electronic states, 2 runs (130 to 133 atoms): 108 to 328 s each on 16 vCPUs (AMD EPYC, Intel Xeon).", "RPBE single point on a slab in our DFT code, with a search for lower electronic states, 2 runs (130 to 133 atoms): 120 to 202 s each on 16 vCPUs (Intel Xeon).", "rev-vdW-DF2 force constants of an adsorbate by finite differences in our DFT code (133 atoms): 679 s on 16 vCPUs (AMD EPYC)."]}